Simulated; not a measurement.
{"formula": "Ti4NbIn3", "space_group": "I4/mmm", "property": "relaxed structure and formation energy", "method": {"name": "r²SCAN", "program": "dft", "known_error": "On alloys and other crystals with few anions or none in our tests, it missed measured formation enthalpies by 0.05 eV per atom and volumes by 1.5% on average. Its competing phases and elements may have used one too. Put on one zero, their energies agreed within 0.13 meV per atom in nine of ten, but about one magnetic run in fifty ended in another state."}, "notes": ["A learned potential took the relaxation's first steps, and DFT finished it. No distortion of lower symmetry was looked for, except any that an order of spins or orbitals brings, so the crystal may be unstable against one.", "The hull is built from a list of measured and predicted phases of these elements, in the same method. Most of those were relaxed by a learned potential and then loosely by DFT, which in a few left the potential's cell as it was.", "In our tests the cohesive energies of 22 transition metals missed by 0.4 eV per atom on average, and a compound carries its elements' errors in proportion.", "The states at the Fermi level are averaged over about 0.1 eV.", "A label such as In1 counts that element's sites, in the structure's order.", "The formation energy is relative to ω-Ti (lower in r²SCAN than its usual form), bcc Nb and tetragonal In.", "Our list of phases has no other structure of this formula, so none was compared."], "structure": {"cell": {"a": 4.612, "c": 13.873}, "sites": [["Ti", "8g", 0, 0.5, 0.1194], ["Nb", "2a", 0, 0, 0], ["In", "2b", 0, 0, 0.5], ["In", "4e", 0, 0, 0.2437]], "relaxed_in": "r²SCAN", "before_relaxation": {"source": "a calculated one from the Alexandria database", "space_group": "I4/mmm", "cell": {"a": 4.612, "c": 14.026}, "sites": [["Ti", "8g", 0, 0.5, 0.119], ["Nb", "2a", 0, 0, 0], ["In", "2b", 0, 0, 0.5], ["In", "4e", 0, 0, 0.2442]]}}, "values": {"formation_energy_eV_per_atom": -0.232, "energy_above_hull_meV_per_atom": 6, "cohesive_energy_eV_per_atom": 4.28, "band_gap_eV": 0.0, "states_at_fermi_level_per_eV_per_atom": 0.48, "unenhanced_sommerfeld_coefficient_mJ_per_K2_per_mol_of_atoms": 1.13, "density_g_per_cm3": 7.08, "volume_Å3_per_atom": 18.44, "magnetic_order": "none", "dimensions_of_bonding": 3, "is_polar": false, "nearest_neighbours_Å": {"Ti–In": 2.84, "Ti–Nb": 2.84}, "neighbours": {"Ti": "2 Nb at 2.84 Å, 6 In (2 at 2.84, 2 at 2.88 and 2 at 2.99 Å) and 5 Ti (4 at 3.26 and 1 at 3.31 Å)", "Nb": "8 Ti at 2.84 Å and 4 In at 3.26 Å", "In1": "8 Ti at 2.84 Å and 4 Nb at 3.26 Å", "In2": "8 Ti (4 at 2.88 and 4 at 2.99 Å) and 4 In at 3.27 Å"}, "lowest_mixture_of_other_formulas": [{"formula": "Ti3NbIn2", "space_group": "Cmmm", "share_of_atoms": 0.75, "formation_energy_eV_per_atom": -0.23, "structure_is_from": "Alexandria"}, {"formula": "TiIn", "space_group": "P4/mmm", "share_of_atoms": 0.25, "formation_energy_eV_per_atom": -0.263, "structure_is_from": "the Materials Project"}], "energy_above_that_mixture_meV_per_atom": 6}, "notes_on_the_results": {"notes": ["The relaxed crystal is itself among the listed phases, one from Alexandria.", "No lower state came from starting with parallel or opposed spins."]}, "run_times": {"relaxation_and_ground_state": ["The learned potential PET-MAD, first guess at the structure, which DFT may not use (8 atoms): 14 s on 4 vCPUs (Intel Xeon).", "r²SCAN single point, 10 runs: from 7 s (8 atoms, 75 k-points, spin-polarised) to 49 s (16 atoms, 144 k-points, spin-polarised, light settings) on 4 vCPUs, summing to 4.2 min.", "r²SCAN single point (8 atoms, 800 k-points): 3 s on one H100 GPU.", "r²SCAN relaxation (8 atoms, 243 k-points, 6 steps): 8 s on 4 vCPUs (AMD EPYC 9R45).", "r²SCAN single point with band energies (8 atoms, 288 k-points, bands at 153 k-points): 38 s on 4 vCPUs (AMD EPYC 7R43).", "Together these used 21 vCPU-minutes and 3 s of an H100."]}}